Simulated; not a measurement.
{"subject": "SiGe with B on 1.56% of the Si sites (3.7×10²⁰ cm⁻³)", "series": ["Dopants on 1.56% of the Si sites of SiGe (3.7×10²⁰ cm⁻³)", "B on Si in SiGe"], "host": {"name": "SiGe", "space_group": "F-43m", "conventional_vectors_ang": {"a": [5.547, 0.0, 0.0], "b": [0.0, 5.547, 0.0], "c": [0.0, 0.0, 5.547]}, "about": "Its lattice was relaxed beforehand in our DFT code, with r²SCAN. It's an ordered model of an alloy whose real crystals are usually disordered.", "conduction_edge_at": "0.83 of the way from Γ to X", "valence_edge_at": "Γ"}, "cell": {"about": "One neutral dopant in a periodic cell with the undoped lattice, so the dopants form an ordered array, all of them substitutional, with no pairs, clusters or compensating defects. It doesn't show whether so much can be dissolved, or how much of it would be active in a real sample. In particular, one neutral dopant can't form a negative DX centre by taking another's electron.", "formula": "Ge64Si63B", "nearest_dopants_apart_ang": 15.7, "vectors_ang": [[0.0, 11.094, 11.094], [11.094, 0.0, 11.094], [11.094, 11.094, 0.0]]}, "structure": {"method": "r²SCAN in VASP 6.6.1 (our patched build), on a k-mesh of 3×3×3, through Γ, with our own optimiser. PBEsol first relaxed 6 starts with no symmetry in a cell of 64 atoms: the dopant on its site, with its neighbours moved out or in, with a bond broken in either of two ways, and shaken. r²SCAN then relaxed the lowest few there, each with the symmetry that it nearly had, and the best once more with no symmetry and a bond stretched. The lowest, and up to three others that might be lower at this concentration, were then relaxed in this cell. A form with less symmetry is taken only if it's lower by about 0.03 eV. In r²SCAN, a dopant whose valence differs from the replaced atom's began with a moment, and unless one is given lost it, or was lower without it. A hybrid's own relaxation, which wasn't run, might trap a carrier that this leaves free.", "site": "Si site, beside 4 Ge", "point_group": "-43m", "keeps_the_site's_symmetry": true, "dopant's_move_ang": 0.0, "bonds_ang": ["Ge 2.151", "Ge 2.151", "Ge 2.151", "Ge 2.151"], "the_replaced_atom's_bonds_ang": ["Ge 2.402", "Ge 2.402", "Ge 2.402", "Ge 2.402"], "atoms_near_the_dopant_ang": ["B 0.000 0.000 0.000", "Ge 1.242 -1.242 1.242", "Ge 1.242 1.242 -1.242", "Ge -1.242 -1.242 -1.242", "Ge -1.242 1.242 1.242", "Si 2.727 2.727 -0.015", "Si -2.727 -2.727 -0.015", "Si 2.727 -0.015 2.727", "Si 0.015 -2.727 2.727", "Si -2.727 -0.015 -2.727", "Si 0.015 2.727 -2.727", "Si -0.015 2.727 2.727", "Si -2.727 0.015 2.727", "Si -2.727 2.727 0.015", "Si -0.015 -2.727 -2.727", "Si 2.727 0.015 -2.727", "Si 2.727 -2.727 0.015"]}, "lattice_strain": {"method": "r²SCAN in VASP 6.6.1 (our patched build): the doped cell's stress, less the undoped cell's and corrected for the plane waves' cutoff and the forces left on its atoms, over the host's stiffness. This is the strain that would free the cell, to first order, averaged over the dopant's orientations. It includes the free carriers' own effect. The bands below are at the undoped lattice, and the gap's further change is the undoped host's under this strain, in r²SCAN.", "known_error": "Against measured lattices, for 17 dopants in Si, Ge, diamond, GaAs, GaSb and two oxides, the median error in the strain over the dopants' density was 0.25 Å³, or 9%, with every sign right, which passed our check. In those oxides, Nb's in SrTiO₃ was 1% too large, and Sn's in In₂O₃ 37% too small. It has no layered host.", "mean_linear_strain_percent": -0.207, "linear_strain_over_the_dopants'_density_ang3": -5.64, "gap's_further_change_eV": -0.01}, "bands": {"method": "Each method is a self-consistent run in VASP 6.6.1 (our patched build) on the structure above, with a Gaussian smearing of 0.08 eV and no spin–orbit coupling. Our own script unfolds its orbitals by projecting them on the host's Bloch states. A doped cell's band edge is where most of the weight of the host's edge state has gone, so the dopant's own states may lie in the gap beyond it. Where the dopant splits degenerate states, an edge or valley is the mean of those that fold onto one k-point of the cell. Changes are from the same cell with no dopant, and an edge's own shift is against the mean potential at the cores of the host's atoms beyond the dopant's neighbours. A share on an atom is that of the weight within all the atoms' spheres. Carriers count as free where over half of their orbital (or 35%, if that gives a whole number of them) lies on the host's few states nearest the edge, or nearly all on its nearest dozen, and the edge itself holds some. Two filled orbitals that share one such state evenly count as one. The plane waves reach 330 eV, with the PAW files B_GW, Ge_GW and Si_GW. The undoped host's Fermi surface for that many carriers comes from fine k-meshes of its primitive cell, in the same method, at 0 K, and gives the rigid bands' values. The unfolded band's shift and slope at 4 pairs of k-points then give the values with the dopant, and those with the same carriers in a uniform background in its place. Those points lie away from the array's Bragg planes, on HSE06's surface for the nearest of 0.5, 1, 2 or 3 carriers in the cell. An ordered array also slows an orbital just by mixing in the host's states that it folds nearby, as a random alloy wouldn't. So the slope is divided by that which the same mixture of up to 14 of the nearest would have in the rigid bands. The Fermi level and the edges keep the array's repulsion between those states, except among nearly level ones, whose mean is taken. The optical mass is ne²/ε₀ωp², with ωp unscreened, so a measured plasma edge lies lower by about √ε∞. It has no enhancement by phonons. None of these functionals has the carriers' dynamical screening, which narrows a real doped crystal's gap, and only the hybrid has part of their exchange. The array folds host states near the valence edge onto each other, and the dopant's self-consistent potential mixes them. The scattering potential is the root-mean-square matrix element between those that first become nearly level, about 0.26 eV from the edge and 0.49 Å⁻¹ apart, times the cell's volume. Where a second band is nearly level at the same wavevector, the mean includes the element with it too, which may be zero by symmetry. In the Born approximation the rate of scattering between them goes as its square. It isn't a mobility, and says nothing of scattering between other states. It's left out where the dopant mixes them strongly with further levels.", "known_error": "The masses missed our check against measured plasma energies: for 10 pairs of host and dopant, HSE06's median error was 32%, and the meta-GGAs' 19 to 34%. In HSE06, Mo in In₂O₃ got no mass, and counts as a miss. P in Ge was within 1%, Sn in In₂O₃ about 10% too light, C in GaAs 45% too heavy, and Nb in SrTiO₃ 65% too light. Two labs' masses for Al in ZnO themselves differ by a factor of 1.8. The rise of the absorption edge, or of the Fermi level over the valence edge, missed our check: for 10 donors in oxides and GaN, HSE06's was always above the measured one, by a median of 0.24 eV, or 82%, and the meta-GGAs' by 0.23 to 0.29 eV. It had the right order in 39 of the 41 pairs of one lab's samples that differ by over 0.05 eV. The gap's narrowing by carriers missed our check: for Si in β-Ga₂O₃ and Zn in GaAs, HSE06 gave only about 12% of that inferred from measurements, and the meta-GGAs about 5%. In our tests on F in ZnO and Al in Si, a cutoff of 620 eV with finer grids moved the meta-GGAs' change of gap, Fermi level and mass by at most 1%. For Al in 54 atoms of Si, a finer k-mesh moved HSE06's by 3%, 1% and under 1%. The array's shape matters. For 147 dopants in two shapes of cell, scaled to one concentration, r²SCAN's change of gap differed by a median of 0.012 eV (28% of it), and for one in ten by over 0.04 eV, or more than its own size. Between two shapes of cell, for 120 donors and acceptors in r²SCAN, the dopant's effect on the Fermi level differed by a median of 0.006 eV (2% of its depth), and for one in ten by over 0.04 eV (9%). Its effect on the mass differed by under 4% of the mass for nine in ten.", "r²SCAN, a meta-GGA": {"k_mesh": "5×5×5, through Γ", "spin": "It was run without spin.", "outcome": "Each dopant gives 1 free hole to the host's valence band, or 3.7×10²⁰ cm⁻³.", "undoped_gap_eV": 0.774, "gap_change_eV": -0.01, "conduction_edge": {"shift_eV": 0.03, "weight_kept_percent": 100, "on_the_dopant_percent": 0.4}, "valence_edge": {"shift_eV": 0.04, "weight_kept_percent": 99, "on_the_dopant_percent": 1.0}, "next_valleys": [{"band": "conduction", "at": "L", "from_the_edge_when_undoped_eV": 0.421, "change_eV": -0.015}], "free_holes": {"with_the_dopant": {"fermi_level_below_the_valence_edge_eV": 0.19, "fermi_level_below_the_conduction_edge_eV": 0.953, "optical_mass_in_electron_masses": 0.292, "unscreened_plasma_energy_eV": 1.31}, "undoped_in_a_uniform_background": {"gap_change_eV": 0.008, "fermi_level_below_the_valence_edge_eV": 0.19, "optical_mass_in_electron_masses": 0.292, "unscreened_plasma_energy_eV": 1.32}, "undoped_with_rigid_bands": {"fermi_level_below_the_valence_edge_eV": 0.19, "optical_mass_in_electron_masses": 0.292, "unscreened_plasma_energy_eV": 1.32, "states_at_the_fermi_level_per_eV_cm3": 3e+21}, "rigid_bands'_change_with_spin_orbit_coupling": {"fermi_level's_depth_eV": 0.053, "optical_mass_percent": 15}}, "band_at_the_fermi_surface": {"slope_over_the_undoped_band's": 1.0, "at_each_pair_of_k_points": [1.0, 1.0, 1.0, 1.0], "with_only_the_seven_nearest_put_down_to_the_array": 1.0, "with_the_array's_own_slowing": 0.99, "weight_kept_percent": 99, "on_the_dopant_percent": 1.0, "mostly_in_its_shell": "p", "on_the_replaced_atom_when_undoped_percent": 0.6}, "scattering_potential_for_holes_eV_ang3": 22.0}, "TASK, a meta-GGA made for band gaps": {"k_mesh": "5×5×5, through Γ", "spin": "It was run without spin.", "outcome": "Each dopant gives 1 free hole to the host's valence band, or 3.7×10²⁰ cm⁻³.", "undoped_gap_eV": 1.105, "gap_change_eV": -0.014, "conduction_edge": {"shift_eV": 0.033, "weight_kept_percent": 100, "on_the_dopant_percent": 0.4}, "valence_edge": {"shift_eV": 0.047, "weight_kept_percent": 99, "on_the_dopant_percent": 1.0}, "next_valleys": [{"band": "conduction", "at": "L", "from_the_edge_when_undoped_eV": 0.541, "change_eV": -0.02}], "free_holes": {"with_the_dopant": {"fermi_level_below_the_valence_edge_eV": 0.213, "fermi_level_below_the_conduction_edge_eV": 1.304, "optical_mass_in_electron_masses": 0.267, "unscreened_plasma_energy_eV": 1.37}, "undoped_in_a_uniform_background": {"gap_change_eV": 0.009, "fermi_level_below_the_valence_edge_eV": 0.213, "optical_mass_in_electron_masses": 0.267, "unscreened_plasma_energy_eV": 1.37}, "undoped_with_rigid_bands": {"fermi_level_below_the_valence_edge_eV": 0.213, "optical_mass_in_electron_masses": 0.267, "unscreened_plasma_energy_eV": 1.38, "states_at_the_fermi_level_per_eV_cm3": 2.7e+21}}, "band_at_the_fermi_surface": {"slope_over_the_undoped_band's": 1.0, "at_each_pair_of_k_points": [1.0, 1.0, 1.0, 1.0], "with_only_the_seven_nearest_put_down_to_the_array": 1.0, "with_the_array's_own_slowing": 0.99, "weight_kept_percent": 99, "on_the_dopant_percent": 1.0, "mostly_in_its_shell": "p", "on_the_replaced_atom_when_undoped_percent": 0.6}, "scattering_potential_for_holes_eV_ang3": 23.0}, "LAK, a meta-GGA made for gaps and bonding": {"k_mesh": "5×5×5, through Γ", "spin": "It was run without spin.", "outcome": "Each dopant gives 1 free hole to the host's valence band, or 3.7×10²⁰ cm⁻³.", "undoped_gap_eV": 1.111, "gap_change_eV": -0.011, "conduction_edge": {"shift_eV": 0.032, "weight_kept_percent": 100, "on_the_dopant_percent": 0.3}, "valence_edge": {"shift_eV": 0.044, "weight_kept_percent": 99, "on_the_dopant_percent": 1.1}, "next_valleys": [{"band": "conduction", "at": "L", "from_the_edge_when_undoped_eV": 0.451, "change_eV": -0.016}], "free_holes": {"with_the_dopant": {"fermi_level_below_the_valence_edge_eV": 0.186, "fermi_level_below_the_conduction_edge_eV": 1.286, "optical_mass_in_electron_masses": 0.308, "unscreened_plasma_energy_eV": 1.28}, "undoped_in_a_uniform_background": {"gap_change_eV": 0.007, "fermi_level_below_the_valence_edge_eV": 0.187, "optical_mass_in_electron_masses": 0.307, "unscreened_plasma_energy_eV": 1.28}, "undoped_with_rigid_bands": {"fermi_level_below_the_valence_edge_eV": 0.187, "optical_mass_in_electron_masses": 0.307, "unscreened_plasma_energy_eV": 1.28, "states_at_the_fermi_level_per_eV_cm3": 3.1e+21}}, "band_at_the_fermi_surface": {"slope_over_the_undoped_band's": 1.0, "at_each_pair_of_k_points": [1.0, 0.99, 1.0, 1.0], "with_only_the_seven_nearest_put_down_to_the_array": 1.0, "with_the_array's_own_slowing": 0.99, "weight_kept_percent": 99, "on_the_dopant_percent": 1.1, "mostly_in_its_shell": "p", "on_the_replaced_atom_when_undoped_percent": 0.6}, "scattering_potential_for_holes_eV_ang3": 22.0}, "no_result": {"HSE06": "It wasn't run in this cell."}, "agreement": "The methods agree on the number of free carriers. At the undoped lattice the gap changes by no more than 0.01 eV in r²SCAN, and narrows in TASK and LAK. Against the rigid bands', the optical mass changes by no more than 8% in r²SCAN, TASK and LAK."}, "run_times": ["PBEsol relaxation of a doped cell in VASP, 6 runs (64 atoms): 197 to 489 s each on 8 vCPUs (AMD EPYC, Intel Xeon).", "r²SCAN relaxation of a doped cell in VASP (64 atoms): 533 s on 16 vCPUs (AMD EPYC).", "r²SCAN relaxation of a doped cell in VASP, 2 runs (64 to 128 atoms): 1,183 to 2,038 s each on 32 vCPUs (AMD EPYC, Intel Xeon).", "r²SCAN bands of the doped cell in VASP (128 atoms): 1,917 s on 32 vCPUs (AMD EPYC).", "r²SCAN stress of the doped cell in VASP (128 atoms): 2,731 s on 32 vCPUs (AMD EPYC).", "r²SCAN stress of the undoped cell in VASP (128 atoms): 1,662 s on 32 vCPUs (AMD EPYC).", "r²SCAN bands of the undoped cell in VASP (128 atoms): 986 s on 32 vCPUs (AMD EPYC).", "r²SCAN bands of the undoped cell with carriers in a uniform background in VASP (128 atoms): 1,625 s on 32 vCPUs (AMD EPYC).", "TASK bands of the doped cell in VASP (128 atoms): 1,289 s on 32 vCPUs (AMD EPYC).", "TASK bands of the undoped cell in VASP (128 atoms): 1,532 s on 32 vCPUs (AMD EPYC).", "TASK bands of the undoped cell with carriers in a uniform background in VASP (128 atoms): 2,264 s on 32 vCPUs (AMD EPYC).", "LAK bands of the doped cell in VASP (128 atoms): 1,371 s on 32 vCPUs (AMD EPYC).", "LAK bands of the undoped cell in VASP (128 atoms): 1,574 s on 32 vCPUs (AMD EPYC).", "LAK bands of the undoped cell with carriers in a uniform background in VASP (128 atoms): 1,281 s on 32 vCPUs (AMD EPYC)."]}